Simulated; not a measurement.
{"formula": "Mg2SnSiAs4", "space_group": "I-4", "property": "point defect", "of": {"defect": "O on As's site"}, "method": {"name": "r²SCAN+rVV10 supercell at one k-point, searched from several starting structures in PBEsol, corrected for its size, and set against HSE06's band edges", "program": "VASP 6.6.1, with our DFT code for the band edges and the permittivity, and pydefect 0.10.1 for the correction", "known_error": "Twenty donors' levels were 0.15 eV from measured ones on average, but the seven deeper than 0.1 eV were 0.4 off and the worst 1.4, and localised holes were up to 0.8 eV too deep; formation energies were 0.5 eV off for Schottky and Frenkel pairs, nearly all in halides, and a like calculation of neutral oxygen vacancies was 0.8 eV off."}, "notes": ["Charges from +1 to −1 were calculated, in a supercell of 48 atoms whose images lie 11.0 Å apart. There, at one mean-value k-point, away from Γ, VASP relaxed eleven defect structures with PBEsol, and then, with r²SCAN+rVV10, the best at each charge that the defect held. A relaxation stops, often at its first step in the second functional, once it is predicted to gain under 4 meV more in the first or 8 meV in the second, and that gain is counted. One that runs out of steps may have up to 50 meV left. The size correction (after Kumagai and Oba) uses a static permittivity of 11.3 to 11.8 by axis.", "O₂ is taken as no richer than at 1000 K and 1 bar, and all else is at 0 K.", "The remaining notes are on the crystal's structure and ground state.", "The gap in r²SCAN+rVV10 is typically 20 to 30% too narrow, by our tests."], "caution": "Some of these results are doubtful; see the notes after them.", "structure": {"cell": {"a": 5.979, "c": 11.294}, "sites": [["Mg", "2a", 0, 0, 0], ["Mg", "2c", 0, 0.5, 0.25], ["Sn", "2b", 0, 0, 0.5], ["Si", "2d", 0, 0.5, 0.75], ["As", "8g", 0.2297, 0.268, 0.8665]], "relaxed_in": "r²SCAN+rVV10", "starting_structure": "a calculated one from the Open Quantum Materials Database"}, "values": {"host_band_gap_eV": 1.89, "stable_charges": [1, 0, -1], "transition_levels": [{"charges": "+1/0", "above_valence_band_eV": null, "below_conduction_band_eV": null}, {"charges": "0/-1", "above_valence_band_eV": 0.86, "below_conduction_band_eV": 1.03, "kind": "hole localised at the defect"}], "formation_energy_with_fermi_level_at_valence_band_top_eV": {"+1": 1.67, "0": 2.18, "-1": 3.04}, "formation_energy_with_fermi_level_in_mid_gap_eV": 2.09, "growth_for_these_energies": {"favours_the_defect": "most", "chemical_potentials_from_elements_at_0_K_eV": {"O": -4.86, "As": -0.2}, "in_equilibrium_with": ["elemental Sn", "solid MgSiAs₂ from the Materials Project", "solid MgSnAs₂ from the Materials Project", "solid Mg₂SiO₄ from the Materials Project"]}, "unpaired_electrons": {"+1": 0, "0": 1, "-1": 0}}, "ground_state": {"method": "r²SCAN+rVV10", "program": "our DFT code", "energy_above_hull_meV_per_atom": 3, "magnetic_order": "none"}, "notes_on_the_results": {"notes": ["Aligned by the mean electrostatic potential, HSE06's valence-band top lies 0.19 eV below r²SCAN+rVV10's, and its conduction-band bottom 0.11 eV above r²SCAN+rVV10's, whose gap is 1.58 eV with the supercell's settings. These values leave out spin–orbit coupling, which narrows the ground state's gap by 0.06 eV. Unless it is said below, a deep level stays put while those edges move, so its depth changes by that edge's shift.", "The level (+1/0) isn't settled, since if the localised hole comes out too deep, it comes out too near the valence band. The crossing (+1/−1) doesn't depend on that, and lies 0.69 eV above the valence-band top. At the level (0/−1) the hole is localised on a single Sn (one with 3 As neighbours). Its energy is taken from the orbital that it empties, in the distorted cell with that orbital filled, since r²SCAN would spread it out, and moves with the valence-band top from r²SCAN to HSE06. In our tests holes that spread this far over their neighbours came out 0.2 to 0.3 eV too deep in a cell of the usual size.", "At a charge of +1, it has 1 Si at 1.70 Å and 2 Mg at 2.08 Å, where As had 1 Si at 2.35 Å, 2 Mg at 2.59 to 2.63 Å and 1 Sn at 2.61 Å (of which 1 Sn is now 3.65 Å away), and lies 0.5 Å off the site. At a charge of −1, it has 1 Si at 1.67 Å and 2 Mg at 2.04 to 2.07 Å, where As had 1 Si at 2.35 Å, 2 Mg at 2.59 to 2.63 Å and 1 Sn at 2.61 Å (of which 1 Sn is now 3.22 Å away), and lies 0.8 Å off the site, and 2 Mg atoms have moved 0.6 to 0.8 Å towards the defect's site. At a charge of 0 the defect has the localised hole. 40% of its orbital is on one Sn, with 24% in all on two As nearby. The Sn's 3 bonds to As, of 2.66 to 2.72 Å, shorten by between 0.03 and 0.09 Å. The Sn moves 0.30 Å relative to those neighbours.", "These energies put the crystal 3 meV per atom above its competing phases of other formulas, which is within the functional's error, so it is taken as level with them, which narrows the chemical potentials' range or fixes them.", "The following capture's numbers are only for information, and aren't settled, since the carrier is loosely trapped, and in GaN such a one's emission came out 0.8 eV too low. At a charge of 0 the defect can capture an electron from the conduction-band bottom, which frees 1.03 eV. The atoms then move, by 4.7 amu^½ Å in mass-weighted distance, and give 0.42 eV to phonons, so the emission peaks at 0.60 eV. Of that relaxation, 0.05 eV is the correction for the cell's size, mostly for the ions' polarisation beyond it. The motion and its forces are only those within the cell. By the forces that set off that motion, the phonons' mean energy is 26 meV, and so the Huang–Rhys factor is 16. That makes the band 0.25 eV wide at half its height in the cold, and 0.36 eV at 300 K. The two states' parabolas cross 0.21 eV up, which is the classical barrier to capture without light. Any error in HSE06's gap passes into these energies.", "These numbers aren't settled, and are only for information. Counted from the valence-band top, the runs put the level (+1/0) at 0.51 eV.", "The charge 0 is stable by only 0.18 eV, which is within this method's error, so it may not be stable at all. Only the nearest neighbours are listed, so longer bonds may be left out."]}, "run_times": {"this_property": ["Our DFT code, r²SCAN single point, 2 runs (8 atoms): 8 s (4×4×4 k-mesh) and 13 s (200 k-points) on 4 vCPUs (AMD EPYC).", "Our DFT code, r²SCAN single point with band energies, 2 runs (8 atoms, 4×4×4 k-mesh): 10 s (bands at 18 k-points) and 19 s (bands at 62 k-points) on 4 vCPUs (AMD EPYC).", "Our DFT code, HSE06 single point with band energies (8 atoms, 4×4×4 k-mesh, bands at 3 k-points): 59 s on 16 vCPUs (AMD EPYC).", "Our DFT code, r²SCAN single point with band energies (8 atoms, 5×5×5 k-mesh, bands at 4 k-points): 9 s on 4 vCPUs (AMD EPYC).", "Our DFT code, r²SCAN DFPT Γ-point phonons, permittivity and Born charges with their ground state (8 atoms, 75 k-points, 7×7×7 k-mesh for the density and further k-points of its own for the field's response): 69 s on 16 vCPUs (AMD EPYC).", "pydefect, finite-size charge corrections, 14 runs: 2 to 3 s each on 4 vCPUs (AMD EPYC), summing to 29 s.", "Its runs, timed or not, include those on the perfect crystal, and any on an element, but not those behind its hull of competing phases."]}}